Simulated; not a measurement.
{"fragment": "HfBr", "formula": "HfBr", "face": "HfSi(210)", "about": "Part of a network of reactions for the thermal atomic layer deposition of HfSi on itself. The slab was cut from the crystal at rev-vdW-DF2's lattice (a = 6.878, b = 3.778, c = 5.234 Å), and is 6.0 Å thick, with its lowest 42% of atoms held and Si outermost. In rev-vdW-DF2 it had the lowest surface energy of 39 endings of 9 low-index faces that aren't polar, each in its smallest cell, at chemical potentials midway between those of the film's equilibria with its two neighbouring solids. In rev-vdW-DF2's tests of this slab with Cl, CO and an adatom, a finer k-mesh than the energies' moved an energy of adsorption by up to 0.004 eV (0.2%), a wider cell (where the site was the same) by 0.009 eV (0.5%), and more held layers by 0.07 eV (4.1%), where the percentages are of those energies' mean size.", "method": "Plane-wave PAW DFT. rev-vdW-DF2 made the structures and vibrations, from starts that learned potentials proposed, and r²SCAN+rVV10, optB88-vdW and RPBE are single points on those structures. optB88-vdW is close kin to rev-vdW-DF2, so their agreement shows little, and RPBE has no dispersion, so it binds large fragments too weakly. A star marks what is adsorbed. Each fragment is alone in its cell on a clean face, where a film that grows is crowded and rough. Energies are electronic, with no zero-point energy unless they say so. The slab is Hf24Si24, with its lowest 20 atoms held, in a cell of 1.07 nm² by 22.5 Å, with a dipole correction. Its k-mesh is 2×2 shifted for structures and 3×3 for energies, which are extrapolated from a Gaussian smearing of 0.2 eV. Each energy had a search for lower electronic states. rev-vdW-DF2's also tested for a magnet, and the other methods have spin only where it found one. Free molecules and solids were relaxed in rev-vdW-DF2 too, in cells and meshes of their own, and each method has one cutoff for them and the slab. Atoms count as bonded within 1.22 times the sum of their covalent radii plus 0.1 Å, and hollows of different stacking aren't told apart. Wavenumbers are with the slab held still, so by the reduced mass the stretch of a bond to one of its atoms is too low, by up to about half where that atom is much the lighter.", "search": "The learned potential PET-MAD relaxed 40 starts, which were made by docking it at random sites. It then tried 16 changes to the lowest. Another learned potential relaxed 48 more starts. DFT relaxed 5 of the proposed structures.", "known_errors": ["Against 9 binding energies of H, O and small molecules on Ru, Rh and Ir, derived from measurements, the mean absolute error was 0.33 eV (29% of the mean size) in rev-vdW-DF2, 0.49 (43%) in r²SCAN+rVV10, 0.33 (29%) in optB88-vdW and 0.29 (25%) in RPBE. In rev-vdW-DF2, all of them were too strong. RPBE's error is mostly that of NH₃ and two alkanes, which it binds too weakly or not at all. In rev-vdW-DF2, 7 differences between them of over 0.2 eV (0.61 on average) were 25% off, and 100% had the right sign. So rev-vdW-DF2 missed our pass mark (0.2 eV and 25%, with differences under 50% off and 85% right in sign). Trends between faces are barely tested. No measured case had a halogen, a precursor or a large ligand, or was on Mo or a compound.", "In all 26 whole reactions that were checked against tabulated enthalpies (of metal halides, carbonyls and RuO₄), all four methods put the way from the gaseous precursor to the film too far uphill, by a mean 1.6 to 1.9 eV a molecule (47% to 57% of the mean size). Their spread doesn't show this error, and how it's shared among the steps is unknown.", "A random 75 early fragments were searched again, about three times as hard and from another seed. In rev-vdW-DF2 that found a state over 0.1 eV lower (3% of a mean formation energy) in 6 of them, by at most 0.8 eV. The larger ones among them had had about 50 to 65 starts on PET-MAD, where later ones have 112."], "formation_energy_eV": {"reaction": "Hf(solid) + HBr(g) → HfBr* + 0.5 H2(g)", "rev-vdW-DF2": -1.33, "r²SCAN+rVV10": -1.34, "optB88-vdW": -1.38, "RPBE": -0.94, "range": "0.44 eV, 35% of their mean size (0.05 eV without RPBE)", "signs": "agree"}, "in_rev-vdW-DF2": {"bonded": "Hf to 4 Hf and 2 Si; Br to 1 Hf", "bonds_to_the_slab_Å": {"Hf1–Si(s)": [2.5, 2.77], "Hf1–Hf(s)": [3.08, 3.15, 3.19, 3.77], "Br2–Hf(s)": [2.9]}, "own_bonds_Å": {"Hf1–Br2": 2.59}, "bader_charge_e": 0.27, "bader_charges_e": {"Hf1": 0.92, "Br2": -0.64}, "work_function_eV": {"clean": 4.4, "with_it": 4.1}, "d_band_centre_of_the_bonded_atoms_when_clean_eV": 1.42, "largest_move_of_a_slab_atom_Å": 0.41, "wavenumbers_cm-1": "46 53 72 83 141 198", "poses_and_their_eV_above_it_on_the_structures_mesh": [["Hf to 4 Hf and 2 Si; Br to 1 Hf", 0.0], ["Hf to 4 Hf and 2 Si", 0.08], ["Hf to 4 Hf and 2 Si; Br to 1 Hf", 0.17]], "structure_Å": "Hf1 0.00 0.00 1.36; Br2 -0.96 2.09 2.56; Si(s) -0.40 -0.02 -1.11; Hf(s) -3.05 0.01 -0.85; Hf(s) 2.01 1.16 -0.82; Hf(s) -0.91 2.50 -0.32; Hf(s) 1.43 -2.04 -0.44; Si(s) -1.27 -2.12 0.10"}, "run_times": ["a search for a fragment's poses with the learned potential PET-MAD (50 atoms): 112 s on 16 vCPUs (Intel Xeon).", "relaxations with a learned potential, and not DFT (50 atoms): 7 s on one shared H100.", "rev-vdW-DF2 relaxation of a slab, 6 runs (48 to 50 atoms): 69 to 233 s each on 16 vCPUs (AMD EPYC, Intel Xeon).", "rev-vdW-DF2 single point on a slab, with a search for lower electronic states, 4 runs (48 to 50 atoms): 25 to 287 s each on 16 vCPUs (AMD EPYC, Intel Xeon).", "r²SCAN+rVV10 single point on a slab, with a search for lower electronic states, 2 runs (48 to 50 atoms): 90 to 217 s each on 16 vCPUs (AMD EPYC, Intel Xeon).", "optB88-vdW single point on a slab, with a search for lower electronic states, 2 runs (48 to 50 atoms): 50 to 90 s each on 16 vCPUs (AMD EPYC, Intel Xeon).", "RPBE single point on a slab, with a search for lower electronic states, 2 runs (48 to 50 atoms): 24 to 31 s each on 16 vCPUs (AMD EPYC).", "rev-vdW-DF2 force constants of an adsorbate by finite differences in the DFT code (50 atoms): 225 s on 16 vCPUs (Intel Xeon)."]}